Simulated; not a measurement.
{"material": "Pca2₁ HfO₂(210) on R-3c InF₃(01-12)", "family": "junctions of semiconductors and insulators", "design": {"substrate": "InF3", "film": "HfO2 Pca2_1", "fit": 1}, "method": "One abrupt interface between two stoichiometric slabs in vacuum, at 0 K, with the film strained to the substrate. Indices are on the axes of each space group's standard setting. Each crystal was relaxed beforehand in r²SCAN+rVV10 in VASP. The learned potential PET-MAD ranked its faces and endings, and with D3 chose the arrangement, and but for magnetic metals and some other magnets set the film's thinning and inner displacements and each slab's far face, which DFT holds as they are. r²SCAN+rVV10 in our DFT code (PAW, 480 eV, dipole correction) relaxed up to 6 Å on each side of the interface, and the same atoms of each slab alone, for up to three pairs of endings. The values are those of the pair with the highest work of separation less the cost of its two cuts, which is the potential's less what the bare slabs gain in DFT. Band edges are those of the unstrained bulk crystals in HSE06, plus any spin–orbit shift from r²SCAN in VASP, lined up by the atoms' potentials in each slab's middle, and followed to the interface along any field there.", "check_against_measurements": {"summary": "The valence offsets were compared with published measurements on 103 pairs, whatever face was measured, and the conduction offsets on 40, many of them derived from measured gaps. They were 0.91 and 0.93 eV off (root mean square). Half of the valence offsets were within 0.38 eV, but 19 missed by over 1 eV, and the worst by 3.9 eV. Sorted afterwards, those with a face that is said to be made neutral by a partly filled plane, or with a warning of a field, did no better than predicting no change, and those with a gap of over 6 eV were about 1.2 eV off. The work and the dipole are unchecked. About a fifth of the library was added after this comparison: most of its magnets, ordered alloys and semimetals, every crystal of over 24 atoms, and those with Pr, Nd or a noble gas.", "properties": {"valence offset": {"bar": "missed, with a mean error in a change of 0.92 eV, against a bar of 0.35 and 1.76 for predicting no change", "least_change_taken_as_resolved": "0.95 eV"}, "conduction offset": {"bar": "missed, with a mean error in a change of 0.70 eV, against a bar of 0.35 and 1.42 for predicting no change", "least_change_taken_as_resolved": "0.95 eV"}}}, "known_limit": "Our DFT code often warns that a k-mesh, which is shifted off Γ, lacks the crystal's symmetry. For 107 bulk crystals with that warning, the HSE06 gaps were within 0.1 eV of VASP's. Its effect on the slabs is untested.", "warnings": ["Nothing tests how far the two crystals would react in time, or whether this interface could be grown. Other faces, endings or oxygen contents can give very different values."], "caution": "Some of these results are doubtful; see the notes after them.", "substrate": {"formula": "InF3", "space_group": "R-3c", "lattice_lengths_A": [5.083, 5.083, 14.821], "face": "(01-12)", "cells_in_the_ending": 1, "outer_planes_before_relaxing": "F, F₂ at 1.3 Å, In₂ at 1.9 Å, F₂ at 2.5 Å (the cut goes through a plane of F₂, and leaves it partly filled, with F)", "on_the_relaxed_bare_face": "each element's outermost atom lies at a depth of 0.0 Å for F and 1.3 Å for In", "hse06_gap_eV": 6.44, "r2scan_rvv10_gap_without_spin_orbit_coupling_eV": 5.04, "spin_orbit_coupling_included": true, "bare_ionisation_energy_eV": 10.67, "bare_electron_affinity_eV": 4.24}, "film": {"formula": "HfO2", "space_group": "Pca2_1", "lattice_lengths_A": [5.223, 5.015, 5.037], "face": "(210)", "cells_in_the_ending": 1, "outer_planes_before_relaxing": "HfO, HfO at 0.3 Å, O₃ at 0.7 Å, O₂ at 1.1 Å", "on_the_relaxed_bare_face": "each element's outermost atom lies at a depth of 0.0 Å for O and 0.6 Å for Hf", "note": "The lattice lengths are the unstrained crystal's, and the bare levels the strained film's.", "hse06_gap_eV": 6.04, "r2scan_rvv10_gap_without_spin_orbit_coupling_eV": 4.95, "spin_orbit_coupling_included": true, "bare_ionisation_energy_eV": 7.82, "bare_electron_affinity_eV": 1.78}, "fit": "1 cell of HfO₂(210) on 2 of InF₃(01-12), with [001] along [2-1-10], in 58.4 Å² and 176 atoms; the film is strained by +1.6% and +0.9% in the plane and −0.7% along its normal", "values": {"valence_offset_eV": 2.92, "conduction_offset_eV": 2.52, "work_of_separation_J_per_m2": 1.48, "shortest_distance_across_A": 2.03, "interface_dipole_eV": 0.06, "alignment": "staggered (type II), with the lower conduction edge in InF₃ and the higher valence edge in HfO₂"}, "standard_errors": {}, "definitions": {"valence_offset_eV": "The film's valence edge less the substrate's.", "conduction_offset_eV": "The film's conduction edge less the substrate's.", "work_of_separation_J_per_m2": "The energy to part the interface into two relaxed slabs, with the film still strained.", "shortest_distance_across_A": "The shortest distance between an atom of the substrate and one of the film.", "interface_dipole_eV": "How far joining raises the film's levels against the substrate's, from where a common vacuum level puts them."}, "search": ["the learned potential PET-MAD, with D3's dispersion, relaxed 32 placings, and has a work of separation of 1.58 J/m² for this one", "InF₃ ends, before relaxing and in one cell of its face, in F, F₂ at 1.3 Å, In₂ at 1.9 Å, F₂ at 2.5 Å (the cut goes through a plane of F₂, and leaves it partly filled, with F)", "HfO₂ ends, before relaxing and in one cell of its face, in HfO, HfO at 0.3 Å, O₃ at 0.7 Å, O₂ at 1.1 Å"], "other_endings": [], "bonding": "shortest distance across 2.03 Å (Hf–F, the film's atom first); contacts within 1.17 times their covalent radii and 0.7 Å of both atoms' shortest: Hf–F 5.1 per nm² at 2.03–2.35 Å, O–In 3.4 per nm² at 2.09 Å", "structure": {"cell_A": [[5.083, 0.0, 0.0], [0.0, 11.492, 0.0], [0.0, 0.0, 50.4]], "symbols": "F F F In In F F F F F F In In F F F F F F In In F F F F F F In In F F F F F F In In F F F F F F In In F F F F F F In In F F F F F F In In F F F F F F In In F F F F F F In In F F F O Hf Hf O O O O O O Hf Hf O O Hf Hf O O O O O O Hf Hf O O Hf Hf O O O O O O Hf Hf O O Hf Hf O O O O O O Hf Hf O O Hf Hf O O O O O O Hf Hf O O Hf Hf O O O O O O Hf Hf O O Hf Hf O O O O O O Hf Hf O O Hf Hf O O O O O O Hf Hf O", "substrate_atoms": 80, "positions_from_the_learned_potential_A": [[1.65, 5.46, 6.58], [4.27, 0.68, 7.84], [3.55, 3.51, 7.75], [2.54, 5.3, 8.3], [5.05, 2.41, 8.55], [0.92, 4.13, 9.03], [1.71, 1.41, 8.96], [4.19, 2.15, 10.39], [3.25, 5.04, 10.27], [1.65, 2.97, 11.63], [0.87, 0.09, 11.63], [0.0, 1.88, 12.23], [2.54, 4.75, 12.23], [3.41, 0.8, 12.83], [4.21, 3.67, 12.83], [1.74, 4.44, 14.12], [0.81, 1.56, 14.12], [4.21, 5.2, 15.42], [3.41, 2.33, 15.42], [2.54, 4.12, 16.02], [0.0, 1.25, 16.02], [0.87, 3.04, 16.62], [1.67, 0.17, 16.62], [4.28, 0.94, 17.91], [3.35, 3.81, 17.91], [1.67, 1.71, 19.2], [0.87, 4.58, 19.2], [0.0, 0.62, 19.82], [2.54, 3.49, 19.76], [3.45, 5.24, 20.41], [4.19, 2.41, 20.43], [1.78, 3.25, 21.72], [0.79, 0.41, 21.78], [4.32, 3.94, 23.27], [3.5, 1.03, 22.89], [2.64, 2.79, 23.5], [0.02, 11.41, 23.7], [0.74, 1.95, 24.22], [1.81, 4.5, 24.4], [2.86, 1.69, 25.26], [1.65, 11.21, 6.58], [4.27, 6.42, 7.84], [3.55, 9.26, 7.75], [2.54, 11.05, 8.3], [5.05, 8.15, 8.55], [0.92, 9.88, 9.03], [1.71, 7.16, 8.96], [4.19, 7.89, 10.39], [3.25, 10.79, 10.27], [1.65, 8.71, 11.63], [0.87, 5.84, 11.63], [0.0, 7.62, 12.23], [2.54, 10.49, 12.23], [3.41, 6.54, 12.83], [4.21, 9.41, 12.83], [1.74, 10.18, 14.12], [0.81, 7.31, 14.12], [4.21, 10.95, 15.42], [3.41, 8.08, 15.42], [2.54, 9.87, 16.02], [0.0, 7.0, 16.02], [0.87, 8.79, 16.62], [1.67, 5.92, 16.62], [4.28, 6.68, 17.91], [3.35, 9.56, 17.91], [1.67, 7.45, 19.2], [0.87, 10.32, 19.2], [0.01, 6.36, 19.81], [2.54, 9.25, 19.72], [3.41, 11.02, 20.36], [4.1, 8.09, 20.5], [1.56, 8.9, 21.51], [0.83, 6.02, 21.75], [4.24, 9.83, 22.69], [3.55, 6.66, 22.9], [2.67, 8.57, 23.15], [0.17, 5.74, 23.73], [1.3, 7.45, 24.17], [1.78, 10.3, 23.99], [3.98, 8.34, 24.71], [2.4, 3.4, 43.82], [3.55, 2.05, 43.0], [1.61, 7.73, 43.16], [2.62, 9.28, 43.82], [2.83, 6.12, 43.07], [0.36, 6.0, 42.9], [2.42, 0.41, 42.88], [4.93, 0.38, 42.8], [4.93, 8.49, 42.5], [3.77, 10.23, 42.47], [1.6, 4.49, 42.35], [4.96, 3.22, 42.15], [2.4, 7.96, 41.36], [4.11, 6.6, 41.49], [1.27, 0.64, 41.2], [2.47, 2.55, 41.32], [2.63, 10.51, 40.79], [0.11, 10.46, 40.57], [2.82, 5.08, 40.67], [0.28, 5.05, 40.47], [4.71, 1.44, 40.16], [4.1, 3.4, 40.14], [1.41, 8.94, 39.82], [4.79, 7.73, 39.87], [2.15, 0.87, 39.16], [3.93, 11.24, 39.08], [1.5, 5.31, 38.8], [2.21, 7.2, 38.8], [2.75, 3.56, 38.5], [0.21, 3.48, 38.34], [2.75, 9.64, 38.33], [0.2, 9.56, 38.16], [4.74, 5.92, 37.87], [4.03, 7.84, 37.87], [1.48, 1.95, 37.57], [4.76, 0.79, 37.56], [2.21, 5.36, 36.81], [4.02, 4.2, 36.79], [1.48, 9.8, 36.49], [2.2, 0.23, 36.49], [2.75, 8.08, 36.2], [0.21, 8.0, 36.04], [2.75, 2.67, 36.03], [0.2, 2.59, 35.86], [4.74, 10.44, 35.57], [4.03, 0.87, 35.57], [1.48, 6.47, 35.27], [4.76, 5.31, 35.26], [2.21, 9.88, 34.51], [4.02, 8.72, 34.49], [1.48, 2.83, 34.19], [2.2, 4.75, 34.19], [2.75, 1.11, 33.9], [0.21, 1.03, 33.74], [2.75, 7.19, 33.72], [0.2, 7.11, 33.56], [4.74, 3.47, 33.27], [4.03, 5.39, 33.27], [1.48, 10.99, 32.97], [4.76, 9.83, 32.96], [2.21, 2.91, 32.2], [4.02, 1.75, 32.19], [1.48, 7.35, 31.89], [2.2, 9.27, 31.89], [2.75, 5.63, 31.6], [0.21, 5.55, 31.44], [2.75, 0.22, 31.42], [0.2, 0.14, 31.24], [4.78, 8.0, 30.93], [4.03, 9.91, 30.95], [1.43, 3.95, 30.65], [4.73, 2.8, 30.6], [2.28, 7.46, 29.9], [3.97, 6.24, 29.93], [1.52, 0.36, 29.56], [2.21, 2.25, 29.62], [2.78, 10.2, 29.31], [0.23, 10.11, 29.14], [2.7, 4.73, 29.2], [0.13, 4.61, 28.94], [4.99, 1.12, 28.3], [3.86, 3.01, 28.51], [1.49, 8.57, 28.34], [4.94, 7.11, 28.34], [2.36, 0.49, 27.57], [4.1, 10.72, 27.47], [1.18, 4.96, 27.24], [2.3, 6.7, 27.21], [2.37, 3.36, 27.08], [4.99, 3.25, 26.78], [2.83, 9.2, 26.99], [0.22, 9.11, 26.82], [4.97, 5.85, 25.82], [4.03, 7.53, 26.56], [1.12, 1.68, 26.46], [4.96, 0.13, 25.8]], "relaxed_positions_A": [[1.65, 5.46, 6.58], [4.27, 0.68, 7.84], [3.55, 3.51, 7.75], [2.54, 5.3, 8.3], [5.05, 2.41, 8.55], [0.92, 4.13, 9.03], [1.71, 1.41, 8.96], [4.19, 2.15, 10.39], [3.25, 5.04, 10.27], [1.65, 2.97, 11.63], [0.87, 0.09, 11.63], [0.0, 1.88, 12.23], [2.54, 4.75, 12.23], [3.41, 0.8, 12.83], [4.21, 3.67, 12.83], [1.74, 4.44, 14.12], [0.81, 1.56, 14.12], [4.21, 5.2, 15.42], [3.41, 2.33, 15.42], [2.54, 4.12, 16.02], [0.0, 1.25, 16.02], [0.87, 3.04, 16.62], [1.67, 0.17, 16.62], [4.28, 0.94, 17.91], [3.35, 3.81, 17.91], [1.67, 1.71, 19.2], [0.87, 4.58, 19.2], [0.01, 0.63, 19.85], [2.54, 3.49, 19.78], [3.42, 5.27, 20.37], [4.22, 2.43, 20.38], [1.78, 3.22, 21.7], [0.78, 0.39, 21.78], [4.28, 3.96, 23.21], [3.51, 1.06, 22.84], [2.62, 2.79, 23.52], [-0.01, 11.44, 23.72], [0.71, 1.98, 24.21], [1.81, 4.53, 24.34], [2.83, 1.64, 25.24], [1.65, 11.21, 6.58], [4.27, 6.42, 7.84], [3.55, 9.26, 7.75], [2.54, 11.05, 8.3], [5.05, 8.15, 8.55], [0.92, 9.88, 9.03], [1.71, 7.16, 8.96], [4.19, 7.89, 10.39], [3.25, 10.79, 10.27], [1.65, 8.71, 11.63], [0.87, 5.84, 11.63], [0.0, 7.62, 12.23], [2.54, 10.49, 12.23], [3.41, 6.54, 12.83], [4.21, 9.41, 12.83], [1.74, 10.18, 14.12], [0.81, 7.31, 14.12], [4.21, 10.95, 15.42], [3.41, 8.08, 15.42], [2.54, 9.87, 16.02], [0.0, 7.0, 16.02], [0.87, 8.79, 16.62], [1.67, 5.92, 16.62], [4.28, 6.68, 17.91], [3.35, 9.56, 17.91], [1.67, 7.45, 19.2], [0.87, 10.32, 19.2], [0.02, 6.36, 19.84], [2.54, 9.25, 19.73], [3.39, 11.05, 20.32], [4.14, 8.13, 20.44], [1.57, 8.88, 21.51], [0.82, 5.98, 21.75], [4.22, 9.87, 22.68], [3.57, 6.71, 22.82], [2.67, 8.59, 23.18], [0.13, 5.75, 23.74], [1.29, 7.44, 24.14], [1.77, 10.33, 23.96], [4.0, 8.32, 24.7], [2.39, 3.4, 43.82], [3.54, 2.05, 43.0], [1.6, 7.73, 43.15], [2.61, 9.28, 43.81], [2.82, 6.11, 43.07], [0.35, 6.0, 42.89], [2.41, 0.41, 42.88], [4.92, 0.38, 42.79], [4.92, 8.49, 42.5], [3.76, 10.23, 42.47], [1.58, 4.49, 42.34], [4.95, 3.21, 42.15], [2.39, 7.95, 41.36], [4.1, 6.59, 41.48], [1.26, 0.64, 41.2], [2.46, 2.54, 41.32], [2.62, 10.5, 40.79], [0.1, 10.46, 40.57], [2.81, 5.08, 40.66], [0.26, 5.04, 40.46], [4.7, 1.44, 40.15], [4.09, 3.39, 40.13], [1.4, 8.94, 39.82], [4.78, 7.73, 39.86], [2.14, 0.87, 39.16], [3.92, 11.23, 39.08], [1.49, 5.3, 38.8], [2.2, 7.2, 38.8], [2.74, 3.56, 38.5], [0.2, 3.48, 38.34], [2.74, 9.64, 38.32], [0.19, 9.56, 38.16], [4.73, 5.92, 37.87], [4.02, 7.84, 37.87], [1.47, 1.94, 37.56], [4.74, 0.79, 37.55], [2.2, 5.36, 36.8], [4.01, 4.2, 36.79], [1.47, 9.8, 36.49], [2.19, 0.22, 36.49], [2.74, 8.08, 36.19], [0.2, 8.0, 36.03], [2.74, 2.67, 36.02], [0.19, 2.59, 35.86], [4.73, 10.44, 35.57], [4.02, 0.87, 35.57], [1.47, 6.46, 35.26], [4.74, 5.31, 35.25], [2.2, 9.88, 34.5], [4.01, 8.72, 34.49], [1.47, 2.82, 34.19], [2.19, 4.74, 34.19], [2.74, 1.11, 33.89], [0.2, 1.02, 33.73], [2.74, 7.19, 33.72], [0.19, 7.11, 33.56], [4.73, 3.47, 33.27], [4.02, 5.39, 33.26], [1.47, 10.98, 32.96], [4.74, 9.83, 32.95], [2.2, 2.9, 32.2], [4.01, 1.75, 32.19], [1.47, 7.34, 31.89], [2.19, 9.26, 31.89], [2.74, 5.63, 31.59], [0.2, 5.54, 31.43], [2.74, 0.22, 31.42], [0.19, 0.15, 31.23], [4.76, 7.99, 30.93], [4.03, 9.9, 30.96], [1.41, 3.95, 30.66], [4.7, 2.8, 30.59], [2.26, 7.44, 29.89], [3.96, 6.23, 29.93], [1.52, 0.35, 29.58], [2.19, 2.26, 29.61], [2.78, 10.19, 29.31], [0.23, 10.11, 29.15], [2.67, 4.74, 29.18], [0.1, 4.61, 28.95], [4.99, 1.12, 28.3], [3.85, 3.0, 28.53], [1.48, 8.58, 28.34], [4.94, 7.11, 28.34], [2.36, 0.49, 27.59], [4.1, 10.71, 27.49], [1.19, 4.96, 27.27], [2.29, 6.7, 27.2], [2.37, 3.36, 27.06], [4.98, 3.25, 26.79], [2.83, 9.2, 26.99], [0.22, 9.12, 26.82], [4.97, 5.85, 25.82], [4.03, 7.53, 26.58], [1.11, 1.68, 26.5], [4.96, 0.13, 25.8]], "largest_force_eV_per_A": 0.032}, "notes_on_the_results": {"warnings": ["InF₃'s bare levels, and so the dipole, are those of its partly filled plane, and may be far from a real surface's. So may the line-up, where the crystals hardly bond.", "Alone, the slab of InF₃ has rearranged, moving an atom of F by 1.9 Å. Its bare levels are that slab's, and the work is measured against it.", "The calculated cell of InF₃ differs in shape from its measured one by over 5%, so the fit and the strains may not be the real crystal's."]}, "run_times": ["structure search with the learned potential PET-MAD and D3 (176 atoms): 723 s on 16 vCPUs (AMD EPYC).", "r²SCAN+rVV10 potentials and edges of a bulk crystal in our DFT code, 2 runs (8 to 12 atoms): 10 s each on 16 vCPUs (AMD EPYC, Intel Xeon).", "HSE06 band edges of a bulk crystal in our DFT code, 2 runs (8 to 12 atoms): 8 to 11 s each on 16 vCPUs (AMD EPYC, Intel Xeon).", "r²SCAN+rVV10 relaxation of a slab in our DFT code, 3 runs (80 to 176 atoms): 56 to 988 s each on 16 vCPUs (AMD EPYC).", "r²SCAN+rVV10 single point of a slab in our DFT code, 3 runs (80 to 176 atoms): 37 to 141 s each on 16 vCPUs (AMD EPYC)."]}